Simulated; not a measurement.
{"formula": "Nb6NiRu", "space_group": "I4/mmm", "property": "Bader charges", "method": {"name": "r²SCAN, with Bader's analysis of the density", "program": "our DFT code", "known_error": "In our tests on over 100 crystals, our DFT code's and VASP's mean charges of an element differed by 0.01 e in the median, and by about 0.3 e at most, in perchlorates, where our DFT code's match a calculation with all the electrons."}, "notes": ["Sites are numbered by element in the order of the structure's list, and are given only where an element's atoms differ by 0.05 e or more.", "A Bader charge is not an oxidation state: in a salt it's usually smaller, and in an alloy it also counts how the atoms share the space.", "Our own script averages the atoms' charges, and gives any maximum of the density on a bond between two like atoms of a non-metal or metalloid to those atoms.", "Electrons between the atoms, as in an electride, count as an atom's unless the density has a maximum there."], "structure": {"cell": {"a": 4.572, "c": 12.696}, "sites": [["Nb", "4e", 0, 0, 0.2494], ["Nb", "8g", 0, 0.5, 0.1213], ["Ni", "2a", 0, 0, 0], ["Ru", "2b", 0, 0, 0.5]], "relaxed_in": "r²SCAN", "starting_structure": "a calculated one from the Alexandria database"}, "values": {"mean_charges_e": {"Nb": 0.36, "Ni": -0.8, "Ru": -1.37}, "charges_of_unlike_sites_e": {"Nb1": 0.06, "Nb2": 0.51}, "mean_basin_volumes_Å3": {"Nb": 16.2, "Ni": 15.3, "Ru": 20.2}}, "ground_state": {"method": "r²SCAN", "program": "our DFT code", "energy_above_hull_meV_per_atom": 102, "magnetic_order": "none"}, "run_times": {"this_property": ["Our DFT code, r²SCAN single point with Bader charges (8 atoms, 800 k-points): 54 s on 4 vCPUs (Intel Xeon)."]}}